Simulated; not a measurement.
{"step": "NH2* → NH* + H*", "face": "CoAl(110)", "about": "Part of a network of reactions for the thermal atomic layer deposition of CoAl on itself. The slab was cut from the crystal at rev-vdW-DF2's lattice (a = 2.839 Å), and is 6.2 Å thick, with its lowest 50% of atoms held and Al and Co outermost. It's the face that NiAl and RhAl have lowest in rev-vdW-DF2, and its surface energy is 5% above that of CoAl's own lowest, (210), at the middle of the film's range of chemical potentials. In rev-vdW-DF2's tests of this slab with Cl, CO and an adatom, a finer k-mesh than the energies' moved an energy of adsorption by up to 0.02 eV (0.8%), a wider cell (where the site was the same) by 0.006 eV (0.3%), and more held layers by 0.04 eV (1.9%), where the percentages are of those energies' mean size. The clean slab has no moment in rev-vdW-DF2, but r²SCAN+rVV10 has a magnetic state that is 41 meV an atom lower, which isn't used.", "method": "Plane-wave PAW DFT in our DFT code. rev-vdW-DF2 made the structures and vibrations, from starts that learned potentials proposed, and r²SCAN+rVV10, optB88-vdW and RPBE are single points on those structures. optB88-vdW is close kin to rev-vdW-DF2, so their agreement shows little, and RPBE has no dispersion, so it binds large fragments too weakly. A star marks what is adsorbed. Each fragment is alone in its cell on a clean face, where a film that grows is crowded and rough. Energies are electronic, with no zero-point energy unless they say so. The slab is Al32Co32, with its lowest 32 atoms held, in a cell of 0.91 nm² by 22.5 Å, with a dipole correction. Its k-mesh is 2×2 shifted for structures and 3×3 shifted for energies, which are extrapolated from a Gaussian smearing of 0.2 eV. Each energy had a search for lower electronic states. rev-vdW-DF2's also tested for a magnet, and the other methods have spin only where it found one. Wavenumbers are with the slab held still, so by the reduced mass the stretch of a bond to one of its atoms is too low, by up to about half where that atom is much the lighter. Reactants and products are each at their lowest found, and apart, from runs that aren't among those timed here. Atoms count as bonded within 1.22 times the sum of their covalent radii plus 0.1 Å, and hollows of different stacking aren't told apart.", "search": "The learned potential PET-MAD began 18 scans and 40 guesses with the bonds half made, and refined the lowest, which it also tried at 24 other places. Another learned potential climbed from 32 copies of the lowest tops. DFT tried 2 of the lowest paths, and a lower one may exist. Moves between sites and conformers are taken to be faster than the step. One calculator jumped between all these structures, which is the likely cause of any warning on its trajectory's energy.", "known_errors": ["Against 15 barriers of small molecules on Ru, Rh, Ir and NiAl, derived from measurements (three are those of functionals that match molecular beams, one of them RPBE), the mean absolute error was 0.41 eV (46% of the mean size) in rev-vdW-DF2, 0.50 (55%) in r²SCAN+rVV10, 0.35 (39%) in optB88-vdW and 0.16 (18%) in RPBE. On average rev-vdW-DF2 put the 7 from the gas 0.56 eV (77%) too low, the 5 splittings on the surface 0.29 eV (31%) too low and the 3 recombinations 0.28 eV (22%) too high. In rev-vdW-DF2, 29 differences between them of over 0.2 eV (0.87 on average) were 58% off, and 86% had the right sign. So rev-vdW-DF2 missed our pass mark (0.2 eV and 25%, with differences under 50% off and 85% right in sign). RPBE met it. Trends between faces are barely tested. No measured case had a halogen, a precursor or a large ligand, or was on Mo or a silicide.", "A random 162 steps were searched again on PET-MAD alone, about three times as hard and from another seed. In rev-vdW-DF2 its top was over 0.1 eV lower (about 14% of a typical barrier) in 24, and that much higher in 11. Only 10 of the lower ones were converged saddles that lead to the products, and those were at most 0.5 eV lower.", "As a test of the program alone, VASP made r²SCAN+rVV10 single points on the same structures for 1099 steps of smaller fragments without spin. Its barriers differed from our DFT code's by a mean 0.004 eV (0.6% of their mean size), and by at most 0.03."], "outcome": "The top is a saddle that was converged on DFT's forces, with a negative curvature along its mode. DFT relaxations from its two sides gave the structures before and after it. Those could stop at 0.05 eV/Å, so either may be a shelf and no true minimum.", "top_above_the_reactants_eV": {"rev-vdW-DF2": 0.51, "r²SCAN+rVV10": 0.51, "optB88-vdW": 0.57, "RPBE": 0.65, "range": "0.14 eV, 25% of their mean size (0.06 eV without RPBE)"}, "reaction_energy_eV": {"rev-vdW-DF2": -0.62, "r²SCAN+rVV10": -0.66, "optB88-vdW": -0.57, "RPBE": -0.46, "range": "0.20 eV, 35% of their mean size (0.09 eV without RPBE)", "signs": "agree"}, "rates": {"about": "By transition-state theory, at kT/h over the highest in free energy of the top and the two sides, with no tunnelling, diffusion or count of equivalent paths. Where two fragments meet, a constant is per site, and is to be multiplied by both coverages. The adsorbate's atoms vibrate harmonically on a rigid slab, with imaginary modes and those under 50 cm⁻¹ raised to that, which understates the entropy of what is loosely bound.", "°C": [200, 300, 400], "forward": {"rev-vdW-DF2_zero_point_change_to_the_top_eV": -0.17, "rev-vdW-DF2_prefactor_over_the_top_at_300_°C_per_s": "8.8e+12", "log10_rate_constant_per_s": {"rev-vdW-DF2": [9.3, 10.0, 10.5], "r²SCAN+rVV10": [9.2, 9.9, 10.4], "optB88-vdW": [8.5, 9.4, 9.9], "RPBE": [7.7, 8.7, 9.3], "range": [1.6, 1.3, 1.2], "range_without_RPBE": [0.8, 0.6, 0.6]}}, "backward": {"rev-vdW-DF2_zero_point_change_to_the_top_eV": -0.01, "rev-vdW-DF2_prefactor_over_the_top_at_300_°C_per_s": "1.2e+13", "log10_rate_constant_per_s": {"rev-vdW-DF2": [1.2, 3.3, 4.8], "r²SCAN+rVV10": [0.7, 2.9, 4.5], "optB88-vdW": [1.0, 3.2, 4.7], "RPBE": [1.3, 3.4, 4.9], "range": [0.6, 0.5, 0.4], "range_without_RPBE": [0.5, 0.4, 0.3]}}}, "in_rev-vdW-DF2": {"apart": {"NH2*": "N to 1 Al and 1 Co", "H*": "H to 2 Co", "NH*": "N to 1 Al and 2 Co"}, "along_the_path": {"before": {"eV_against_the_top_on_the_structures_mesh": -0.54, "parting_N1–H2_Å": 1.02, "bonded": "N to 1 Al and 1 Co"}, "top": {"eV_against_the_top_on_the_structures_mesh": 0.0, "parting_N1–H2_Å": 1.41, "bonded": "N to 1 Al and 2 Co; H to 1 Co"}, "after": {"eV_against_the_top_on_the_structures_mesh": -1.06, "parting_N1–H2_Å": 2.95, "bonded": "N to 1 Al and 2 Co; H to 2 Co"}}, "at_the_top": {"bonds_to_the_slab_Å": {"N1–Al(s)": [1.88], "N1–Co(s)": [1.95, 2.0], "H2–Co(s)": [1.54]}, "own_bonds_Å": {"N1–H3": 1.02}, "bader_charge_e": -0.89, "bader_charges_e": {"N1": -1.34, "H2": 0.06, "H3": 0.39}, "work_function_eV": {"clean": 5.0, "with_it": 4.59}, "d_band_centre_of_the_bonded_atoms_when_clean_eV": -0.72, "largest_move_of_a_slab_atom_Å": 0.2, "wavenumbers_cm-1": "1012i 228 340 448 537 640 1068 1866 3411", "structure_Å": "N1 0.00 0.00 1.14; H2 -0.33 -1.35 1.41; H3 0.26 0.11 2.12; Al(s) -1.27 0.86 0.05; Co(s) -0.15 -1.56 -0.11; Co(s) 1.36 0.58 -0.14"}}, "run_times": ["a search for a fragment's poses with the learned potential PET-MAD (67 atoms): 90 s on 16 vCPUs (AMD EPYC).", "a search for a step's saddles with the learned potential PET-MAD (67 atoms): 351 s on 16 vCPUs (AMD EPYC).", "rev-vdW-DF2 search for a saddle and its ends in our DFT code, with the learned potential PET-MAD choosing the steps (67 atoms): 475 s on 16 vCPUs (AMD EPYC).", "rev-vdW-DF2 relaxation of a slab in our DFT code (64 atoms): 17 s on 16 vCPUs (AMD EPYC).", "rev-vdW-DF2 single point on a slab in our DFT code, with a search for lower electronic states, 3 runs (64 to 67 atoms): 11 to 513 s each on 16 vCPUs (AMD EPYC).", "r²SCAN+rVV10 single point on a slab in our DFT code, with a search for lower electronic states, 2 runs (64 to 67 atoms): 62 to 101 s each on 16 vCPUs (AMD EPYC).", "optB88-vdW single point on a slab in our DFT code, with a search for lower electronic states, 2 runs (64 to 67 atoms): 23 to 30 s each on 16 vCPUs (AMD EPYC).", "RPBE single point on a slab in our DFT code, with a search for lower electronic states, 2 runs (64 to 67 atoms): 15 to 26 s each on 16 vCPUs (AMD EPYC).", "searches for saddles and their ends with a learned potential, and not DFT (67 atoms): 15 s on one shared H100.", "rev-vdW-DF2 force constants of an adsorbate by finite differences in our DFT code (67 atoms): 225 s on 16 vCPUs (AMD EPYC)."]}